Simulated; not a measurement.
{"series": "Hf on C's site in 3C-SiC, at each charge, as a scatterer of heat", "what_changes": "the charge", "about": "These values are gathered from the members' own records, and the series may have further members that aren't given here. A pair of members is compared in the methods that have both. The methods disagree on it if two put it in opposite orders, each by more than any stated margin, and it's otherwise too close to tell if one is within that margin. Signs are counted likewise. A percentage is null where the mean size is within the margin. Agreement between methods doesn't show that they're right.", "quantities": [{"quantity": "the thermal resistivity that 1e20 defects per cm³ add at 300 K, in m K/kW", "methods_and_checks": ["Each value is from VASP's force constants in that method, our T-matrix for one defect, and phono3py's Boltzmann equation, with our own sum over the three lowest branches. HSE06 and PBEsol take part of their force constants from r²SCAN, so the three aren't independent. Scattering by free carriers is left out, and for dopants that give them the measured added resistivity is typically four times r²SCAN's. For other impurities r²SCAN's is typically off by a factor of 1.6, either way. Both missed our pass mark of 1.5. Defects nearly always lower the conductivity, so the tally of signs says little here."], "members": [{"member": "a charge of +2", "note": "In r²SCAN the guest has moved 1.3 Å off the site of the C that it replaces, so it isn't a plain substitution, and is more like an interstitial beside a vacancy.", "r²SCAN": 8.08, "HSE06": 7.96, "PBEsol": 8.64}, {"member": "a charge of 0", "note": "In r²SCAN the guest has moved 1.1 Å off the site of the C that it replaces, so it isn't a plain substitution, and is more like an interstitial beside a vacancy.", "r²SCAN": 7.38, "HSE06": 7.3, "PBEsol": 7.85}], "agreement": {"all methods": {"on_each_member's_sign": {"agree": 2, "disagree": 0}, "on_each_pair's_order": {"agree": 1, "disagree": 0}}, "HSE06 against r²SCAN": {"on_each_member's_sign": {"agree": 2, "disagree": 0}, "on_each_pair's_order": {"agree": 1, "disagree": 0}, "mean_difference": -0.1, "mean_absolute_difference_as_percent_of_the_mean_size": 1.3, "mean_absolute_difference_in_changes_between_members_as_percent_of_their_mean_size": 5.7}, "PBEsol against r²SCAN": {"on_each_member's_sign": {"agree": 2, "disagree": 0}, "on_each_pair's_order": {"agree": 1, "disagree": 0}, "mean_difference": 0.515, "mean_absolute_difference_as_percent_of_the_mean_size": 6.7, "mean_absolute_difference_in_changes_between_members_as_percent_of_their_mean_size": 12.9}}}, {"quantity": "the fall in the conductivity, as a mean over directions, at 300 K with 1e20 defects per cm³, in per cent", "methods_and_checks": ["Each value is from VASP's force constants in that method, our T-matrix for one defect, and phono3py's Boltzmann equation, with our own sum over the three lowest branches. HSE06 and PBEsol take part of their force constants from r²SCAN, so the three aren't independent. Scattering by free carriers is left out, and for dopants that give them the measured added resistivity is typically four times r²SCAN's. For other impurities r²SCAN's is typically off by a factor of 1.6, either way. Both missed our pass mark of 1.5. Defects nearly always lower the conductivity, so the tally of signs says little here."], "members": [{"member": "a charge of +2", "note": "In r²SCAN the guest has moved 1.3 Å off the site of the C that it replaces, so it isn't a plain substitution, and is more like an interstitial beside a vacancy.", "r²SCAN": 79.4, "HSE06": 80.5, "PBEsol": 80.0}, {"member": "a charge of 0", "note": "In r²SCAN the guest has moved 1.1 Å off the site of the C that it replaces, so it isn't a plain substitution, and is more like an interstitial beside a vacancy.", "r²SCAN": 77.9, "HSE06": 79.1, "PBEsol": 78.4}], "agreement": {"margin": 1.0, "all methods": {"on_each_member's_sign": {"agree": 2, "disagree": 0}, "on_each_pair's_order": {"agree": 1, "disagree": 0}}, "HSE06 against r²SCAN": {"on_each_member's_sign": {"agree": 2, "disagree": 0}, "on_each_pair's_order": {"agree": 1, "disagree": 0}, "mean_difference": 1.15, "mean_absolute_difference_as_percent_of_the_mean_size": 1.5, "mean_absolute_difference_in_changes_between_members_as_percent_of_their_mean_size": 6.7}, "PBEsol against r²SCAN": {"on_each_member's_sign": {"agree": 2, "disagree": 0}, "on_each_pair's_order": {"agree": 1, "disagree": 0}, "mean_difference": 0.55, "mean_absolute_difference_as_percent_of_the_mean_size": 0.7, "mean_absolute_difference_in_changes_between_members_as_percent_of_their_mean_size": 6.7}}}, {"quantity": "the guest's mean stiffness against being moved alone, as a change in per cent from that of the atom that it replaces", "methods_and_checks": ["Each value is from VASP's force constants in that method, our T-matrix for one defect, and phono3py's Boltzmann equation, with our own sum over the three lowest branches. HSE06 and PBEsol take part of their force constants from r²SCAN, so the three aren't independent. Scattering by free carriers is left out, and for dopants that give them the measured added resistivity is typically four times r²SCAN's. For other impurities r²SCAN's is typically off by a factor of 1.6, either way. Both missed our pass mark of 1.5."], "members": [{"member": "a charge of +2", "note": "In r²SCAN the guest has moved 1.3 Å off the site of the C that it replaces, so it isn't a plain substitution, and is more like an interstitial beside a vacancy.", "r²SCAN": 38.0, "HSE06": 37.0, "PBEsol": 38.0}, {"member": "a charge of 0", "note": "In r²SCAN the guest has moved 1.1 Å off the site of the C that it replaces, so it isn't a plain substitution, and is more like an interstitial beside a vacancy.", "r²SCAN": 11.0, "HSE06": 10.0, "PBEsol": 8.0}], "agreement": {"margin": 2.0, "all methods": {"on_each_member's_sign": {"agree": 2, "disagree": 0}, "on_each_pair's_order": {"agree": 1, "disagree": 0}}, "HSE06 against r²SCAN": {"on_each_member's_sign": {"agree": 2, "disagree": 0}, "on_each_pair's_order": {"agree": 1, "disagree": 0}, "mean_difference": -1.0, "mean_absolute_difference_as_percent_of_the_mean_size": 4.1, "mean_absolute_difference_in_changes_between_members_as_percent_of_their_mean_size": 0.0}, "PBEsol against r²SCAN": {"on_each_member's_sign": {"agree": 2, "disagree": 0}, "on_each_pair's_order": {"agree": 1, "disagree": 0}, "mean_difference": -1.5, "mean_absolute_difference_as_percent_of_the_mean_size": 6.1, "mean_absolute_difference_in_changes_between_members_as_percent_of_their_mean_size": 11.1}}}]}